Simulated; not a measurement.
{"formula": "Ca3La2N4", "space_group": "C2/m", "property": "relaxed structure and formation energy", "method": {"name": "r²SCAN", "program": "dft", "known_error": "On compounds other than oxides and halides in our tests, it missed measured formation enthalpies by 0.06 eV per atom and volumes by 1.6% on average. Its competing phases and elements may have used any of our builds. Put on one zero, their energies agreed within 0.13 meV per atom in nine of ten, but about one magnetic run in fifty ended in another state."}, "notes": ["A learned potential took the relaxation's first steps, and DFT finished it. No distortion of lower symmetry was looked for, except any that an order of spins or orbitals brings, so the crystal may be unstable against one.", "The hull is built from a list of measured and predicted phases of these elements, in the same method. Most of those were relaxed by a learned potential and then loosely by DFT, which in a few left the potential's cell as it was.", "A label such as Ca1 counts that element's sites, in the structure's order.", "The formation energy is relative to fcc Ca, double hcp La and N₂ molecules.", "Our list of phases has no other structure of this formula, so none was compared."], "caution": "Some of these results are doubtful; see the notes after them.", "structure": {"cell": {"a": 11.854, "b": 3.583, "c": 9.079, "beta": 118.04}, "sites": [["Ca", "2a", 0, 0, 0], ["Ca", "4i", 0.2163, 0, 0.8376], ["La", "4i", 0.3997, 0, 0.6337], ["N", "4i", 0.1974, 0, 0.3037], ["N", "4i", 0.4057, 0, 0.1163]], "relaxed_in": "r²SCAN", "before_relaxation": {"source": "a calculated one from the Alexandria database", "space_group": "C2/m", "cell": {"a": 11.962, "b": 3.596, "c": 9.079, "beta": 118.02}, "sites": [["Ca", "2a", 0, 0, 0], ["Ca", "4i", 0.2156, 0, 0.8357], ["La", "4i", 0.3995, 0, 0.6312], ["N", "4i", 0.1963, 0, 0.3063], ["N", "4i", 0.4055, 0, 0.1165]]}}, "values": {"formation_energy_eV_per_atom": -1.131, "energy_above_hull_meV_per_atom": 78, "cohesive_energy_eV_per_atom": 4.83, "band_gap_eV": 0.07, "gap_is_direct": false, "least_direct_gap_eV": 0.23, "density_g_per_cm3": 4.43, "volume_Å3_per_atom": 18.91, "magnetic_order": "none", "dimensions_of_bonding": 3, "is_polar": false, "nearest_neighbours_Å": {"La–N": 2.34, "Ca–N": 2.46}, "neighbours": {"Ca1": "6 N (4 at 2.59 and 2 at 2.65 Å) [CaN₆ octahedron, angles 85 to 95°]", "Ca2": "5 N (2 at 2.46, 1 at 2.47 and 2 at 2.67 Å) [CaN₅ square pyramid]", "La": "4 N (2 at 2.34, 1 at 2.36 and 1 at 2.82 Å), 3 Ca at 3.46 Å and 4 La (2 at 3.58 and 2 at 3.69 Å)", "N1": "3 La (2 at 2.34 and 1 at 2.82 Å, the nearest two 100° apart) and 3 Ca (1 at 2.65 and 2 at 2.67 Å)", "N2": "1 La at 2.36 Å and 5 Ca (2 at 2.46, 1 at 2.47 and 2 at 2.59 Å)"}, "shortest_distances_of_other_pairs_Å": {"Ca–Ca": 3.21}, "lowest_mixture_of_other_formulas": [{"formula": "Ca3N2", "space_group": "Ia-3", "share_of_atoms": 0.556, "formation_energy_eV_per_atom": -0.953, "structure_is_from": "the Materials Project"}, {"formula": "LaN", "space_group": "I4mm", "share_of_atoms": 0.444, "formation_energy_eV_per_atom": -1.531, "structure_is_from": "our own calculations"}], "energy_above_that_mixture_meV_per_atom": 78}, "notes_on_the_results": {"notes": ["With a gap as narrow as this crystal's, r²SCAN can put the wrong valley lowest, as it does in Ge.", "Through its 6 N, Ca1 shares edges with 8 Ca and 4 La, and corners with 4 Ca (Ca–N–Ca 168°) and 2 La. Through its 5 N, Ca2 shares edges with 7 Ca and 1 La, and corners with 2 Ca (Ca–N–Ca 168°) and 7 La. Through its 4 N, La shares edges with 3 Ca and 2 La, and corners with 8 Ca and 2 La (La–N–La 100°).", "The LaN in the mixture lies 12 meV per atom below a measured form, which is in space group Fm-3m (COD 1537959).", "No lower state came from starting with parallel spins.", "The band gap is indirect, from the zone-boundary point k = (1, 0, 0) to Γ. The least direct gap lies at Γ. Here k is in the reciprocal axes of the conventional cell.", "In r²SCAN, a gap as narrow as this crystal's is often half the real one, or less."]}, "run_times": {"relaxation_and_ground_state": ["The learned potential PET-MAD, first guess at the structure, which DFT may not use (9 atoms): 16 s on 4 vCPUs (AMD EPYC).", "r²SCAN single point, 2 runs (9 atoms): 10 s (200 k-points, light settings) and 12 s (81 k-points, spin-polarised) on 4 vCPUs (AMD EPYC).", "r²SCAN single point, 3 runs (9 atoms): from 8 s (200 k-points, spin-polarised, light settings) to 12 s (525 k-points) on 16 vCPUs (AMD EPYC), summing to 29 s.", "r²SCAN relaxation (9 atoms, 240 k-points, 7 steps): 15 s on 16 vCPUs (AMD EPYC).", "r²SCAN single point with band energies (9 atoms, 288 k-points, bands at 315 k-points): 17 s on 16 vCPUs (AMD EPYC).", "r²SCAN single point with band energies (9 atoms, 288 k-points, bands at 11 k-points): 17 s on 4 vCPUs (AMD EPYC).", "Together these used 20 vCPU-minutes."]}}